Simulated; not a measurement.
{"material": "amorphous Si₅₀Al₃₇Ca₁₃ oxynitride with 10% N", "family": "silicate glasses and oxynitrides", "design": {"base": "Si", "second": "Ca", "second_percent": 13, "third": "Al", "third_percent": 37, "fourth": null, "fourth_percent": 0, "nitrogen": 10}, "nominal_atomic_percent": {"Al": 14.2, "Ca": 4.99, "N": 6.16, "O": 55.45, "Si": 19.2}, "method": "One cell of this glass, which learned potentials quenched from the melt and DFT then relaxed. One cell's values scatter about the glass's. Springs kept the hot anions from pairing. So fast a quench leaves more disorder than a real glass has, and the composition may really crystallise or unmix. VASP then calculated the cells in r²SCAN+rVV10 at one k-point, without spin. A cell counts as relaxed if no force is over 0.15 eV/Å. A learned potential proposes how the ions follow a strain or a field, and directions in which it slides are pinned. That can leave one cell's modulus a fifth too high. The moduli are Voigt's averages, an upper bound. Neighbours are counted within 1.32 times the cation's usual distance to its three nearest anions, and their means are over the cations. The mean bond length averages each kind of bond's median. The formation energy is from the elements' crystals and molecules, whose runs had their own cutoff and k-meshes, with no correction. The electrons' responses are plain r²SCAN's. The spectrum is of independent electrons on a finer mesh, with the empty bands raised by HSE06's shift. Tauc's line is fitted where α is 30,000 to 200,000 per cm, and no gap is given where it ends well below the cells' lowest transitions. The index is at 633 nm, from ε∞ in a finite field, with that spectrum's dispersion.", "check_against_measurements": {"summary": "Against measurements on dense films and bulk glasses of oxides and oxynitrides, this method's mean error, and its root-mean-square error in a change, were: density 1% low and 5% (45 cases); Young's modulus 18% low and 21% (29 cases); index 1% high and 3% (34 cases); dielectric constant κ 3% low and 37% (76 cases); Tauc gap 13% low and 23% (31 cases, and 1 with no value). Over amorphous materials of all sorts, they were 1% high and 2% for 50 bond lengths, and 1% high and 13% for 53 coordination numbers. No formation energy or thermal conductivity was compared.", "properties": {"density": {"bar": "met", "least_change_taken_as_resolved": "12%"}, "Young's modulus": {"bar": "missed, with an error in a change of 21% (23% among films), against a bar of 11% and 64% for predicting no change", "least_change_taken_as_resolved": "26%"}, "refractive index": {"bar": "missed, with an error in a change of 4.1% among films, against a bar of 3.5% and 19% for predicting no change", "least_change_taken_as_resolved": "7%"}, "dielectric constant κ": {"bar": "missed, with an error in a change of 37% (45% among films), against a bar of 15% and 90% for predicting no change", "least_change_taken_as_resolved": "45%"}, "Tauc gap": {"bar": "missed, with an error in a change of 23%, against a bar of 9% and 39% for predicting no change", "least_change_taken_as_resolved": "26%"}, "mean bond length": {"bar": "missed, with an error in a change of 2.7% among films, against a bar of 2% and 22% for predicting no change", "least_change_taken_as_resolved": "4%"}, "mean coordination number": {"bar": "missed, with an error in a change of 13% (15% among films), against a bar of 10% and 69% for predicting no change", "least_change_taken_as_resolved": "17%"}}}, "atoms_in_the_cell": {"Al": 14, "Ca": 5, "N": 6, "O": 55, "Si": 19}, "density_g_per_cm3": 2.767, "youngs_modulus_gpa": 110.299, "mean_coordination": 4.526, "mean_bond_length_angstrom": 1.879, "formation_energy_ev_per_atom": -2.897, "static_dielectric_constant": 6.801, "refractive_index": 1.636, "tauc_gap_ev": 6.136, "bulk_modulus_gpa": 70.829, "shear_modulus_gpa": 44.459, "electronic_dielectric_constant": 2.634, "hse06_gap_between_levels_at_gamma_ev": 4.738, "failures": [], "structure_from_the_learned_potential": {"cubic_cell_side_angstrom": 10.803, "positions_angstrom": {"Al": [[7.798, 9.199, 4.406], [5.82, 6.741, 8.202], [4.903, 2.292, 1.89], [10.112, 3.14, 3.962], [0.35, 1.906, 6.594], [8.84, 7.03, 7.672], [6.302, 4.165, 3.081], [1.956, 8.061, 9.804], [1.405, 10.035, 1.38], [2.918, 7.253, 6.979], [3.285, 4.726, 1.841], [1.638, 9.818, 6.942], [2.557, 3.122, 10.639], [3.447, 5.401, 9.338]], "Ca": [[9.722, 8.666, 10.543], [6.257, 4.155, 6.953], [5.534, 0.873, 4.696], [10.374, 0.235, 4.084], [2.726, 3.725, 5.12]], "N": [[10.701, 4.384, 9.065], [9.638, 8.734, 4.506], [4.697, 7.851, 7.237], [1.287, 9.74, 10.339], [6.491, 2.299, 2.923], [9.703, 2.282, 5.533]], "O": [[5.16, 7.108, 1.631], [5.27, 9.599, 2.845], [7.18, 7.98, 3.319], [2.098, 5.908, 8.098], [4.887, 4.086, 2.013], [8.431, 3.121, 7.804], [7.579, 5.064, 2.354], [1.193, 0.712, 2.304], [3.577, 7.258, 10.14], [9.32, 2.033, 2.86], [6.459, 9.762, 8.132], [8.927, 8.798, 7.892], [6.506, 9.43, 5.594], [1.442, 8.364, 5.877], [0.848, 0.279, 6.024], [4.889, 5.242, 8.4], [7.898, 0.068, 3.775], [4.387, 10.478, 6.612], [0.684, 6.904, 10.347], [9.971, 4.717, 3.307], [4.26, 2.584, 0.074], [4.699, 1.727, 8.466], [7.291, 6.299, 7.332], [10.645, 1.815, 8.256], [3.294, 5.932, 5.806], [2.582, 3.71, 8.936], [6.877, 2.287, 5.897], [8.987, 2.352, 10.241], [8.503, 10.558, 9.663], [5.089, 0.693, 1.131], [2.963, 4.946, 0.163], [5.283, 9.182, 0.253], [3.036, 9.603, 1.687], [2.368, 0.43, 8.001], [9.746, 5.05, 0.644], [2.094, 3.285, 1.636], [10.147, 6.788, 6.497], [3.081, 5.419, 3.391], [9.371, 7.053, 2.069], [1.083, 2.647, 3.952], [3.72, 2.045, 6.074], [1.182, 3.567, 6.723], [0.514, 7.054, 3.907], [6.526, 1.415, 9.999], [9.21, 6.659, 9.372], [3.781, 0.053, 10.009], [1.697, 1.617, 10.382], [3.564, 1.866, 3.115], [4.695, 7.451, 4.147], [2.148, 8.546, 8.111], [0.042, 9.109, 2.027], [6.2, 7.078, 9.884], [8.396, 0.494, 7.097], [5.432, 4.872, 4.563], [8.018, 0.597, 1.23]], "Si": [[8.043, 10.111, 8.124], [4.19, 5.974, 4.462], [2.181, 0.258, 9.713], [5.638, 7.996, 2.955], [10.328, 5.736, 10.094], [4.551, 10.012, 1.431], [8.003, 1.087, 10.51], [5.504, 9.254, 6.879], [10.269, 7.973, 3.045], [8.34, 2.032, 6.494], [1.345, 4.385, 8.111], [9.122, 5.403, 2.129], [9.692, 2.936, 8.89], [0.006, 7.693, 5.354], [5.072, 7.608, 0.049], [7.868, 1.334, 2.703], [4.899, 1.285, 10.088], [3.825, 1.068, 7.308], [1.985, 2.046, 2.72]]}}, "structure_relaxed_by_dft": {"cubic_cell_side_angstrom": 10.76, "positions_angstrom": {"Al": [[7.776, 9.169, 4.416], [5.811, 6.696, 8.162], [4.882, 2.298, 1.873], [10.074, 3.142, 3.95], [0.354, 1.9, 6.553], [8.819, 6.975, 7.632], [6.269, 4.156, 3.072], [1.942, 8.036, 9.774], [1.399, 9.987, 1.373], [2.9, 7.233, 6.955], [3.255, 4.735, 1.832], [1.641, 9.784, 6.908], [2.535, 3.122, 10.594], [3.435, 5.384, 9.297]], "Ca": [[9.643, 8.629, 10.524], [6.219, 4.111, 6.936], [5.489, 0.858, 4.664], [10.344, 0.235, 4.052], [2.726, 3.715, 5.095]], "N": [[10.658, 4.366, 9.024], [9.607, 8.686, 4.515], [4.681, 7.805, 7.216], [1.25, 9.709, 10.296], [6.474, 2.298, 2.889], [9.655, 2.278, 5.505]], "O": [[5.136, 7.091, 1.635], [5.255, 9.58, 2.844], [7.162, 7.949, 3.329], [2.082, 5.898, 8.076], [4.851, 4.085, 2.014], [8.382, 3.089, 7.783], [7.528, 5.066, 2.337], [1.202, 0.7, 2.297], [3.573, 7.249, 10.103], [9.298, 2.039, 2.832], [6.417, 9.739, 8.113], [8.88, 8.743, 7.824], [6.472, 9.414, 5.58], [1.47, 8.32, 5.849], [0.854, 0.278, 5.978], [4.875, 5.207, 8.367], [7.883, 0.072, 3.77], [4.333, 10.425, 6.578], [0.686, 6.875, 10.328], [9.911, 4.727, 3.323], [4.238, 2.585, 0.067], [4.692, 1.714, 8.424], [7.272, 6.248, 7.286], [10.614, 1.797, 8.216], [3.267, 5.9, 5.803], [2.577, 3.688, 8.886], [6.832, 2.262, 5.864], [8.974, 2.338, 10.221], [8.481, 10.509, 9.612], [5.07, 0.699, 1.113], [2.936, 4.942, 0.156], [5.325, 9.151, 0.25], [3.033, 9.537, 1.657], [2.343, 0.446, 7.969], [9.711, 5.015, 0.651], [2.084, 3.282, 1.634], [10.146, 6.718, 6.481], [3.053, 5.422, 3.383], [9.327, 7.042, 2.041], [1.079, 2.634, 3.947], [3.71, 2.044, 6.04], [1.176, 3.557, 6.678], [0.531, 7.025, 3.877], [6.512, 1.415, 9.959], [9.169, 6.633, 9.341], [3.756, 0.044, 9.969], [1.676, 1.622, 10.352], [3.557, 1.855, 3.106], [4.674, 7.437, 4.153], [2.14, 8.527, 8.087], [0.029, 9.094, 2.034], [6.198, 7.028, 9.844], [8.372, 0.475, 7.046], [5.396, 4.845, 4.553], [7.997, 0.561, 1.231]], "Si": [[8.007, 10.061, 8.077], [4.163, 5.961, 4.46], [2.153, 0.261, 9.68], [5.621, 7.974, 2.961], [10.289, 5.711, 10.062], [4.548, 9.97, 1.413], [7.986, 1.073, 10.472], [5.466, 9.216, 6.86], [10.223, 7.943, 3.04], [8.299, 2.013, 6.457], [1.338, 4.373, 8.069], [9.075, 5.391, 2.12], [9.659, 2.915, 8.857], [0.029, 7.645, 5.338], [5.072, 7.578, 0.047], [7.847, 1.331, 2.689], [4.884, 1.277, 10.047], [3.797, 1.064, 7.277], [1.977, 2.04, 2.711]]}}, "run_times": ["melt and quench on the learned potential PET-MAD-S 1.6 (with VASP's single points, to correct its pressure), 6 runs (99 atoms): 5,159 to 6,653 s each on 4 vCPUs (AMD EPYC).", "r²SCAN+rVV10 relaxation in VASP, 6 runs (99 atoms): 342 to 1,347 s each on 16 vCPUs (AMD EPYC).", "r²SCAN response to a field in VASP, 4 runs (99 atoms): 578 to 1,484 s each on 16 vCPUs (AMD EPYC, Intel Xeon).", "r²SCAN+rVV10 force constants in VASP, 4 runs (99 atoms): 532 to 841 s each on 16 vCPUs (AMD EPYC).", "r²SCAN+rVV10 elastic constants in VASP, 6 runs (99 atoms): 647 to 2,132 s each on 16 vCPUs (AMD EPYC).", "HSE06 levels in VASP, 4 runs (99 atoms): 92 to 153 s each on 16 vCPUs (AMD EPYC).", "r²SCAN optical spectrum in VASP, 4 runs (99 atoms): 392 to 985 s each on 16 vCPUs (AMD EPYC)."]}